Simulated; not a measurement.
{"formula": "SrGa3", "space_group": "P6_3/mmc", "property": "relaxed structure and formation energy", "method": {"name": "r²SCAN", "program": "dft", "known_error": "On alloys and other crystals with few anions or none in our tests, it missed measured formation enthalpies by 0.05 eV per atom and volumes by 1.5% on average. Its competing phases and elements may have used any of our builds. Put on one zero, their energies agreed within 0.13 meV per atom in nine of ten, but about one magnetic run in fifty ended in another state."}, "notes": ["A learned potential took the relaxation's first steps, and DFT finished it. No distortion of lower symmetry was looked for, except any that an order of spins or orbitals brings, so the crystal may be unstable against one.", "The hull is built from a list of measured and predicted phases of these elements, in the same method. Most of those were relaxed by a learned potential and then loosely by DFT, which in a few left the potential's cell as it was.", "The states at the Fermi level are averaged over about 0.1 eV.", "The formation energy is relative to fcc Sr (ferromagnetic in r²SCAN, unlike the real metal; the moments lower that metal by about 8 meV per Sr atom) and α-Ga.", "Our list of phases has no other structure of this formula, so none was compared."], "structure": {"cell": {"a": 6.967, "c": 4.423}, "sites": [["Sr", "2c", "1/3", "2/3", 0.25], ["Ga", "6h", 0.866, 0.732, 0.25]], "relaxed_in": "r²SCAN", "before_relaxation": {"source": "a calculated one from the Alexandria database", "space_group": "P6_3/mmc", "cell": {"a": 7.098, "c": 4.357}, "sites": [["Sr", "2c", "1/3", "2/3", 0.25], ["Ga", "6h", 0.8626, 0.7252, 0.25]]}}, "values": {"formation_energy_eV_per_atom": -0.404, "energy_above_hull_meV_per_atom": 121, "cohesive_energy_eV_per_atom": 2.98, "band_gap_eV": 0.0, "states_at_fermi_level_per_eV_per_atom": 0.48, "unenhanced_sommerfeld_coefficient_mJ_per_K2_per_mol_of_atoms": 1.13, "density_g_per_cm3": 5.3, "volume_Å3_per_atom": 23.24, "magnetic_order": "none", "dimensions_of_bonding": 3, "is_polar": false, "nearest_neighbours_Å": {"Ga–Ga": 2.74, "Sr–Ga": 3.27}, "neighbours": {"Sr": "12 Ga (6 at 3.27 and 6 at 3.51 Å) [distorted anticuboctahedron]", "Ga": "6 Ga (4 at 2.74 and 2 at 2.80 Å) and 4 Sr (2 at 3.27 and 2 at 3.51 Å)"}, "lowest_mixture_of_other_formulas": [{"formula": "SrGa4", "space_group": "I4/mmm", "share_of_atoms": 0.625, "formation_energy_eV_per_atom": -0.479, "structure_is_from": "the Materials Project"}, {"formula": "SrGa2", "space_group": "P6/mmm", "share_of_atoms": 0.375, "formation_energy_eV_per_atom": -0.602, "structure_is_from": "the Materials Project"}], "energy_above_that_mixture_meV_per_atom": 121}, "notes_on_the_results": {"notes": ["The relaxed crystal is itself among the listed phases, one built by analogy with a form of SrIn₃.", "No lower state came from starting with parallel or opposed spins."]}, "run_times": {"relaxation_and_ground_state": ["The learned potential PET-MAD, first guess at the structure, which DFT may not use (8 atoms): 14 s on 4 vCPUs (AMD EPYC).", "r²SCAN single point, 9 runs (8 atoms): from 7 s (200 k-points, light settings) to 21 s (200 k-points, spin-polarised, light settings) on 4 vCPUs (AMD EPYC), summing to 1.8 min.", "r²SCAN single point, 3 runs (spin-polarised, light settings): from 7 s (16 atoms, 100 k-points) to 14 s (16 atoms, 144 k-points) on 16 vCPUs (AMD EPYC), summing to 31 s.", "r²SCAN relaxation (8 atoms, 243 k-points, 5 steps): 14 s on 4 vCPUs (AMD EPYC).", "r²SCAN relaxation (8 atoms, 539 k-points, 5 steps): 9 s on 16 vCPUs (AMD EPYC).", "r²SCAN single point with band energies (8 atoms, 324 k-points, bands at 130 k-points): 7 s on 16 vCPUs (AMD EPYC).", "Together these used 21 vCPU-minutes."]}}